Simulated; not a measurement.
{"formula": "NaMgZnF6", "space_group": "P4_2nm", "property": "orbital make-up of the electronic states", "method": {"name": "r²SCAN, with Löwdin's projections of the states", "program": "our DFT code", "known_error": "In our tests on 61 crystals, our DFT code and VASP agreed within 0.05 eV on a centre and 1 point on a share nine times in ten, but another choice of orbitals often changes a share by 10 to 60% of itself, and typically moves a centre by 0.1 eV, or by 0.3 for an early metal's d and 0.7 for a metal's p."}, "notes": ["Our DFT code projects the states on free atoms' orbitals, made orthogonal by Löwdin's method, and our own script averages over energy, so counts and shares are approximate.", "A shell's centre is the mean energy of the middle 80% of its filled states, over all its element's atoms, and its marks are the means around their 10% and 90% points. Its count includes its share of the bonds, so a formally empty shell has one too.", "What a shell has below the lowest energy that is counted, as in the 2s bands of N, O and F, is left out, so its count can be short.", "In our tests against measurement (in arXiv:1505.05245 and arXiv:2007.11150), r²SCAN put the d states of Zn and Cd 1.6 to 3.2 eV too high.", "Energies are from the Fermi level, and states are counted down to −12 eV, or −17 for Zn 3d. A shell may have gaps between its marks, so its centre is a mean and needn't be a level. Weight in a distant band can pull a mark far out, and the centre too.", "Densities of states are of both spins, and are converged to about 5%, except beside narrow peaks and in dips. Those at the Fermi level are averaged over about 0.1 eV, so beside a steep edge they take in its tail.", "The rest of the states lies in shells that aren't named, such as most elements' outer s, or in no orbital, as between the atoms. Most metals' empty p shells aren't projected on, so their neighbours' counts and shares take in part of that weight.", "The remaining notes are on the crystal's structure and ground state.", "Without a U, r²SCAN can turn an insulating oxide or halide with moments into a metal.", "r²SCAN can give a metal moments that are too large, or that the real one lacks, and can choose the wrong order."], "structure": {"cell": {"a": 4.778, "c": 9.35}, "sites": [["Na", "2a", 0, 0, 0], ["Mg", "2a", 0, 0, 0.3291], ["Zn", "2a", 0, 0, 0.6677], ["F", "4c", 0.1767, 0.1767, 0.5033], ["F", "4c", 0.2034, 0.2034, 0.8144], ["F", "4c", 0.2093, 0.2093, 0.1816]], "relaxed_in": "r²SCAN", "starting_structure": "a calculated one from the Alexandria database"}, "values": {"filled_shells": {"Zn 3d": {"electrons_per_atom": 9.7, "centre_eV": -4.37, "lower_mark_eV": -5.3, "upper_mark_eV": -1.5}, "F 2p": {"electrons_per_atom": 5.7, "centre_eV": -1.8, "lower_mark_eV": -4.0, "upper_mark_eV": -0.6}}, "states_at_the_fermi_level_per_eV_per_atom": 0.77, "mean_states_per_eV_per_atom_in_ranges_from_the_fermi_level": {"−1.5 to 0 eV": 1.27, "−0.3 to 0 eV": 0.36, "0 to 0.3 eV": 0.37, "0 to 1.5 eV": 0.075}, "shares_at_the_fermi_level_percent": {"F 2p": 74, "Zn 3d": 24, "the rest": 1}, "states_at_the_fermi_level_per_eV_per_atom_of_its_element": {"Zn 3d": 1.69, "F 2p": 0.86}}, "ground_state": {"method": "r²SCAN", "program": "our DFT code", "energy_above_hull_meV_per_atom": 68, "magnetic_order": "ferromagnetic"}, "notes_on_the_results": {"notes": ["Within 1.5 eV of the Fermi level the density of states, per eV and atom and averaged over about 0.1 eV, is highest (1.91) at −1.15 eV. It stays above half of that from −2.08 to −0.48 eV, which reaches beyond those 1.5 eV. Within 1.5 eV of the Fermi level it is lowest (0.000) at the upper end of that range."]}, "run_times": {"this_property": ["Our DFT code, r²SCAN single point with density of states (18 atoms, 256 k-points, 1,372-point k-mesh for the density of states, spin-polarised): 2.0 min on 16 vCPUs (Intel Xeon)."]}}